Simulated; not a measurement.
{"formula": "Cs2VO(P2O7)", "space_group": "Pnma", "property": "relaxed structure and formation energy", "method": {"name": "r²SCAN+U (U = 1 eV on V)", "program": "dft", "known_error": "On oxides and halides with a U in our tests, it missed measured formation enthalpies by 0.03 eV per atom and volumes by 1% on average. Its competing phases and elements may have used any of our builds. Put on one zero, their energies agreed within 0.13 meV per atom in nine of ten, but about one magnetic run in fifty ended in another state."}, "notes": ["A learned potential took the relaxation's first steps, and DFT finished it. No distortion of lower symmetry was looked for, except any that an order of spins or orbitals brings, so the crystal may be unstable against one.", "The hull is built from a list of measured and predicted phases of these elements, in the same method. Most of those were relaxed by a learned potential and then loosely by DFT, which in a few left the potential's cell as it was.", "The energies of the metals with a U, and of O₂, F₂ and Cl₂, each have a shift that is fitted to measured formation enthalpies.", "A label such as Cs1 counts that element's sites, in the structure's order.", "The formation energy is relative to bcc Cs, V's fitted energy, black P (measured enthalpies usually start from red P or else from white P, which lies higher) and O₂'s fitted energy.", "Our list of phases has no other structure of this formula, so none was compared.", "In our tests on six oxides and oxyhalides of Ti or V with one d electron, the gap in r²SCAN with a U was 0.1 to 0.7 eV too narrow in three, but about 0.8 too wide in the three whose measured gaps are only 0.1 to 0.2 eV.", "r²SCAN+U can choose the wrong magnetic order, or give one to a crystal that really has none.", "A U can give moments to a compound with one d electron that really has none, as it does the metal SrVO₃, and VO₂, whose ions really pair."], "caution": "Some of these results are doubtful; see the notes after them.", "structure": {"cell": {"a": 13.402, "b": 7.264, "c": 9.542}, "sites": [["Cs", "4c", 0.0946, 0.25, 0.1277], ["Cs", "4c", 0.3997, 0.25, 0.914], ["V", "4c", 0.2879, 0.25, 0.4805], ["P", "8d", 0.1592, 0.0468, 0.7284], ["O", "4c", 0.1636, 0.25, 0.7996], ["O", "4c", 0.3994, 0.25, 0.5396], ["O", "8d", 0.0538, 0.5127, 0.711], ["O", "8d", 0.2154, 0.0631, 0.5882], ["O", "8d", 0.2233, 0.566, 0.8292]], "relaxed_in": "r²SCAN+U (U = 1 eV on V)", "before_relaxation": {"source": "a measured one from the Crystallography Open Database", "space_group": "Pnma", "cell": {"a": 13.28, "b": 7.247, "c": 9.518}, "sites": [["Cs", "4c", 0.0961, 0.25, 0.1281], ["Cs", "4c", 0.4011, 0.25, 0.9176], ["V", "4c", 0.2873, 0.25, 0.4868], ["P", "8d", 0.1582, 0.0473, 0.7341], ["O", "4c", 0.1613, 0.25, 0.8046], ["O", "4c", 0.3988, 0.25, 0.5481], ["O", "8d", 0.053, 0.5132, 0.7133], ["O", "8d", 0.2166, 0.0643, 0.5958], ["O", "8d", 0.2209, 0.5653, 0.8366]]}}, "values": {"formation_energy_eV_per_atom": -2.57, "energy_above_hull_meV_per_atom": 0, "band_gap_eV": 2.69, "gap_is_direct": true, "least_direct_gap_eV": 2.69, "density_g_per_cm3": 3.62, "volume_Å3_per_atom": 17.87, "magnetic_order": "ferromagnetic", "kind_of_order_is_decided_in_this_method": false, "net_moment_μB_per_formula_unit": 1.0, "dimensions_of_bonding": 3, "is_polar": false, "nearest_neighbours_Å": {"P–O": 1.49, "V–O": 1.6, "Cs–O": 3.05}, "neighbours": {"Cs1": "10 O at 3.05 to 3.73 Å [2 more O at 4.04 Å]", "Cs2": "10 O at 3.05 to 3.57 Å [3 more O at 4.08 to 4.20 Å]", "V": "5 O (1 at 1.60, 2 at 1.96 and 2 at 1.97 Å) [VO₅ square pyramid]", "P": "4 O at 1.49 to 1.63 Å", "O1": "2 P at 1.63 Å (130° apart) and 2 Cs at 3.26 and 3.35 Å", "O2": "1 V at 1.60 Å and 4 Cs (1 at 3.07, 1 at 3.57 and 2 at 3.73 Å)", "O3": "1 P at 1.49 Å and 3 Cs (2 at 3.05 and 1 at 3.38 Å)", "O4 and O5": "1 P at 1.53 to 1.54 Å, 1 V at 1.96 to 1.97 Å (P–O–V 139 to 141°) and 2 Cs at 3.21 to 3.43 Å"}, "shortest_distances_of_other_pairs_Å": {"Cs–P": 3.78}, "lowest_mixture_of_other_formulas": [{"formula": "CsVO(PO4)", "space_group": "P2_12_12_1", "share_of_atoms": 0.615, "formation_energy_eV_per_atom": -2.563, "structure_is_from": "the Materials Project"}, {"formula": "CsPO3", "space_group": "P2_1/c", "share_of_atoms": 0.385, "formation_energy_eV_per_atom": -2.541, "structure_is_from": "the Materials Project"}], "energy_above_that_mixture_meV_per_atom": -15}, "measured": ["Measured at an unlisted temperature: a = 13.280 Å, b = 7.247 Å and c = 9.518 Å (Lii and Wang, Journal of Solid State Chemistry 82, 239, 1989; COD 1530278). The relaxed volume is 1.4% larger. In the measured cell, the relaxed fractional coordinates put every atom within 0.09 Å of its measured place.", "Measured: volume 17.62 Å³/atom (diffraction)."], "notes_on_the_results": {"notes": ["The lowest orders that were compared lie within 1 meV per magnetic atom of each other, so in this method the crystal would order only below about 10 K, if at all, unless other pairs of spins couple more strongly.", "Through its 5 O, V shares corners with 4 P. Through its 4 O, P shares corners with 2 V and 1 P (P–O–P 130°). That count leaves out Cs.", "The relaxed crystal is itself among the listed phases, one from the Materials Project, and the Materials Project or the COD lists a sample in its space group.", "The magnetic order is undecided, since the lowest states are too close to rank with confidence.", "Occupations of the d shells' natural orbitals, out of 1 for each spin, with U = 1 eV on V: V, majority 0.99, 0.37, 0.29 × 2, 0.22 and minority 0.32, 0.23 × 2, 0.22, 0.08.", "The electrons with a U may settle in several states, and this is the lowest that a search found in this cell.", "The band gap is direct, at Γ. Both edges of the gap belong to the majority spin."]}, "run_times": {"relaxation_and_ground_state": ["The learned potential PET-OMat, first guess at the structure, which DFT may not use (52 atoms): 17 s on 4 vCPUs (AMD EPYC).", "r²SCAN+U single point, 16 runs (spin-polarised): from 14 s (52 atoms, 12 k-points, light settings) to 76 s (52 atoms, 48 k-points) on 16 vCPUs (AMD EPYC), summing to 7.9 min.", "r²SCAN+U single point (52 atoms, 12 k-points, light settings): 21 s on 4 vCPUs (AMD EPYC).", "r²SCAN+U search for the lowest filling of the orbitals, 2 runs (52 atoms, 4 k-points, spin-polarised, light settings): 56 to 58 s each on 4 vCPUs (AMD EPYC).", "r²SCAN+U relaxation (52 atoms, 12 k-points, spin-polarised, 8 steps): 52 s on 16 vCPUs (AMD EPYC).", "r²SCAN+U single point with band energies, 2 runs (52 atoms, 48 k-points, spin-polarised): 42 s (bands at 5 k-points) and 95 s (bands at 51 k-points) on 16 vCPUs (AMD EPYC).", "Together these used 3.1 vCPU-hours."]}}